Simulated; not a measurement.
{"formula": "Cs2BaThS4", "space_group": "P2/m", "property": "spin–orbit splittings at the band edges", "method": {"name": "r²SCAN with spin–orbit coupling", "program": "dft", "known_error": "In our tests on 11 semiconductors with no atom heavier than tellurium, r²SCAN's split-off energies were typically 5% under the measured ones (in Carrier and Wei, arXiv:cond-mat/0403409), while its gaps are usually too narrow, and its spin splittings have had only one test against measurement (Sakano et al., arXiv:1205.3005)."}, "notes": ["The bands, and so the gap, were made self-consistent with spin–orbit coupling, with no atom moved.", "The crystal has an inversion, which with time reversal keeps every level twofold, so no band's spins are split.", "The remaining notes are on the crystal's structure and ground state.", "The gap in r²SCAN+rVV10 is typically 20 to 30% too narrow, by our tests."], "structure": {"cell": {"a": 7.734, "b": 4.359, "c": 8.4, "beta": 107.38}, "sites": [["Cs", "1a", 0, 0, 0], ["Cs", "1e", 0.5, 0.5, 0], ["Ba", "1f", 0, 0.5, 0.5], ["Th", "1g", 0.5, 0, 0.5], ["S", "2m", 0.2674, 0, 0.6932], ["S", "2n", 0.296, 0.5, 0.3117]], "relaxed_in": "r²SCAN+rVV10", "starting_structure": "a calculated one from the Alexandria database"}, "values": {"r²SCAN_gap_without_the_coupling_eV": 2.5, "r²SCAN_gap_with_the_coupling_eV": 2.49, "valence_top_at": "Γ", "conduction_bottom_at": "Γ", "valence_spin_splitting_meV": 0, "valence_spin_splitting_coefficient_α_eV_Å": 0, "conduction_spin_splitting_meV": 0, "conduction_spin_splitting_coefficient_α_eV_Å": 0}, "ground_state": {"method": "r²SCAN+rVV10", "program": "dft", "energy_above_hull_meV_per_atom": 0, "magnetic_order": "none"}, "notes_on_the_results": {"notes": ["Without the coupling, neither edge is a threefold level that lies clear of the other bands, so no split-off energy is given."]}, "run_times": {"this_property": ["r²SCAN single point, 2 runs (8 atoms): 6 s (36 k-points) and 25 s (140 k-points) on 4 vCPUs.", "r²SCAN single point with band energies, 3 runs (8 atoms, 36 k-points): from 8 s (bands at 11 k-points) to 13 s (bands at 96 k-points) on 4 vCPUs, summing to 31 s.", "r²SCAN+SOC single point with band energies (8 atoms, 36 k-points, with a search for the band edges over many further k-points): 10 s on 16 vCPUs (AMD EPYC).", "Together these used 6.8 vCPU-minutes."]}}